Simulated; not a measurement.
{"formula": "Ba3Hf2TiO9", "space_group": "P-3m1", "property": "electronic permittivity and Born charges", "method": {"name": "HSE06 perturbation theory, with the ions held, on the structure from r²SCAN", "program": "dft", "known_error": "In our tests of HSE06 on 19 crystals without moments, the electronic permittivity was typically 2% from the measured one, and at worst 35% too low."}, "notes": ["The indices and the reflectance, at normal incidence, hold well below the gap and above the vibrations, and the polarisability is by Clausius and Mossotti's relation. A single permittivity is a mean over directions, and the single index and the reflectance follow from the mean electronic permittivity. The principal indices are listed lowest first, and the birefringence is their spread.", "Tensors have x along a and y in the plane of a and b, and a Born tensor is that of the atom at its site's listed position, with a row for each direction of the field. An element's sites are numbered in the structure's order.", "The structure's stability wasn't tested in HSE06.", "The values leave out spin–orbit coupling.", "The remaining notes are on the crystal's structure and ground state.", "In a wide-gap oxide of Ti, V, Nb, Ta, Mo or W, the gap in r²SCAN is typically 0 to 15% below the measured edge of absorption, by our tests."], "structure": {"cell": {"a": 5.816, "c": 7.128}, "sites": [["Ba", "1a", 0, 0, 0], ["Ba", "2d", "1/3", "2/3", 0.3363], ["Hf", "2d", "1/3", "2/3", 0.8284], ["Ti", "1b", 0, 0, 0.5], ["O", "3e", 0.5, 0, 0], ["O", "6i", 0.162, 0.838, 0.6606]], "relaxed_in": "r²SCAN", "starting_structure": "a calculated one from the Alexandria database"}, "values": {"electronic_permittivity": 4.48, "refractive_index": 2.12, "principal_refractive_indices": [2.115, 2.118, 2.118], "birefringence": 0.003, "reflectance_below_the_gap": 0.128, "electronic_polarisability_Å3_per_formula_unit": 26.8, "electronic_permittivity_tensor": [[4.49, 0, 0], [0, 4.49, 0], [0, 0, 4.47]], "born_charges_e": [{"site": "Ba1", "mean": 2.76, "tensor": [[2.66, 0, 0], [0, 2.66, 0], [0, 0, 2.95]]}, {"site": "Ba2", "mean": 2.73, "tensor": [[2.78, 0, 0], [0, 2.78, 0], [0, 0, 2.63]]}, {"site": "Hf", "mean": 6.0, "tensor": [[5.95, 0, 0], [0, 5.95, 0], [0, 0, 6.09]]}, {"site": "Ti", "mean": 6.11, "tensor": [[6.22, 0, 0], [0, 6.22, 0], [0, 0, 5.9]]}, {"site": "O1", "mean": -2.9, "tensor": [[-2.06, 0, 0], [0, -3.62, -1.19], [0, -1.26, -3.01]]}, {"site": "O2", "mean": -2.94, "tensor": [[-3.46, 0.85, -1.16], [0.85, -2.48, 0.67], [-1.13, 0.65, -2.87]]}]}, "ground_state": {"method": "r²SCAN", "program": "dft", "energy_above_hull_meV_per_atom": 5, "magnetic_order": "none"}, "run_times": {"this_property": ["HSE06 single point (15 atoms, 18 k-points): 12 s on 16 vCPUs (AMD EPYC).", "HSE06 DFPT permittivity and Born charges with their ground state (15 atoms, 18 k-points, further k-points of its own for the field's response): 43 s on 16 vCPUs (AMD EPYC).", "Together these used 15 vCPU-minutes."]}}